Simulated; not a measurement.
{"formula": "W2MoSe2S4", "space_group": "P3m1", "property": "effective masses", "method": {"name": "r²SCAN+rVV10 without spin–orbit coupling or phonons, as the bare bands' conductivity masses, averaged over each edge's carriers at 300 K", "program": "The DFT code and BoltzTraP2 26.3.1", "known_error": "In our tests against HSE06 with spin–orbit coupling, r²SCAN's mean masses were 8% off for the electrons of 12 semiconductors and 13% off for the holes of nine, which were mostly too light."}, "notes": ["A carrier's mass is the harmonic mean over directions.", "The distance to the next band is the least at one k-point, among the states within 0.1 eV of the edge.", "Spin–orbit coupling on its heavy atoms can change the masses markedly.", "Values are capped at 50 mₑ. A heavier mass is only rough, and the interpolation's noise can make it far too light.", "The remaining notes are on the crystal's structure and ground state.", "With spin–orbit coupling a gap in r²SCAN+rVV10 is usually too narrow, so it needn't be nearer the real one than the gap without."], "caution": "Some of these results are doubtful; see the notes after them.", "structure": {"cell": {"a": 3.212, "c": 19.63}, "sites": [["W", "1a", 0, 0, 0], ["W", "1b", "1/3", "2/3", 0.3276], ["Mo", "1a", 0, 0, 0.6541], ["Se", "1a", 0, 0, 0.2411], ["Se", "1a", 0, 0, 0.4141], ["S", "1b", "1/3", "2/3", 0.0789], ["S", "1b", "1/3", "2/3", 0.5755], ["S", "1b", "1/3", "2/3", 0.7327], ["S", "1b", "1/3", "2/3", 0.9211]], "relaxed_in": "r²SCAN+rVV10", "starting_structure": "a calculated one from the Alexandria database"}, "values": {"electron_mass_mₑ": 0.66, "electron_masses_by_direction_mₑ": {"in the ab plane": 0.44, "along c": "over 50"}, "electron_density_of_states_mass_mₑ": 1.5, "effective_density_of_conduction_states_at_300_K_per_cm3": 4.6e+19, "conduction_bottom_at": "K", "distance_to_the_next_conduction_band_eV": 0.34, "hole_mass_mₑ": 0.87, "hole_masses_by_direction_mₑ": {"in the ab plane": 0.63, "along c": 4.1}, "hole_density_of_states_mass_mₑ": 1.7, "effective_density_of_valence_states_at_300_K_per_cm3": 5.5e+19, "valence_top_at": "A", "distance_to_the_next_valence_band_eV": 0.17}, "ground_state": {"method": "r²SCAN+rVV10", "program": "dft", "energy_above_hull_meV_per_atom": 41, "magnetic_order": "none"}, "notes_on_the_results": {"notes": ["Electrons, whose edge lies at K: 0.44 mₑ in the ab plane and over 100000 along c, with a harmonic mean of 0.66. Their density-of-states mass, with all bands and valleys, is 1.50 mₑ. At the edge's own wavevector, the next band lies 0.34 eV higher. Among the states within 0.1 eV of the edge, that vertical distance is no smaller.", "HSE06 puts the conduction bottom at H, so the electrons' masses may differ from these.", "HSE06 puts the valence top at H, so the holes' masses may differ from these.", "With spin–orbit coupling the conduction bottom is at H, so the electrons' masses may differ from these.", "With spin–orbit coupling the valence top is at H, so the holes' masses may differ from these.", "The remaining notes are on the crystal's structure and ground state.", "Another structure of this formula, one from the Materials Project in space group P-6m2, lies 6 meV per atom below the crystal.", "At its size, the gap in r²SCAN+rVV10 is typically 20 to 40% too narrow, by our tests, and can be under half the real one."]}, "run_times": {"this_property": ["r²SCAN+rVV10 single point with band energies, 2 runs (9 atoms, 200 k-points): 16 s (bands at 1 k-point) and 26 s (bands at 48 k-points) on 4 vCPUs (Intel Xeon).", "r²SCAN+rVV10 single point with band energies, 4 runs (9 atoms, 200 k-points): from 11 s (bands at 137 k-points) to 31 s (bands at 320 k-points) on 16 vCPUs (Intel Xeon), summing to 84 s.", "BoltzTraP2, band interpolation and Boltzmann transport (9 atoms, 4 bands, 290 irreducible k-points): 4 s on 4 vCPUs (Intel Xeon).", "Together these used 25 vCPU-minutes."]}}